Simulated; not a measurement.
{"formula": "YGaGe", "space_group": "P3m1", "property": "orbital make-up of the electronic states", "method": {"name": "r²SCAN, with Löwdin's projections of the states", "program": "our DFT code", "known_error": "In our tests on 61 crystals, our DFT code and VASP agreed within 0.05 eV on a centre and 1 point on a share nine times in ten, but another choice of orbitals often changes a share by 10 to 60% of itself, and typically moves a centre by 0.1 eV, or by 0.3 for an early metal's d and 0.7 for a metal's p."}, "notes": ["Our DFT code projects the states on free atoms' orbitals, made orthogonal by Löwdin's method, and our own script averages over energy, so counts and shares are approximate.", "A shell's centre is the mean energy of the middle 80% of its filled states, over all its element's atoms, and its marks are the means around their 10% and 90% points. Its count includes its share of the bonds, so a formally empty shell has one too.", "Energies are from the Fermi level, and states are counted down to −17 eV. A shell may have gaps between its marks, so its centre is a mean and needn't be a level. Weight in a distant band can pull a mark far out, and the centre too.", "Densities of states are of both spins, and are converged to about 5%, except beside narrow peaks and in dips. Those at the Fermi level are averaged over about 0.1 eV, so beside a steep edge they take in its tail.", "The rest of the states lies in shells that aren't named, such as most elements' outer s, or in no orbital, as between the atoms. Most metals' empty p shells aren't projected on, so their neighbours' counts and shares take in part of that weight.", "The d shell of Y is wide enough to take in part of the neighbours' states, so its weight in the filled states and at the Fermi level can be too high."], "values": {"filled_shells": {"Y 4d": {"electrons_per_atom": 2.1, "centre_eV": -2.88, "lower_mark_eV": -8.2, "upper_mark_eV": -0.8}, "Ga 4s": {"electrons_per_atom": 1.1, "centre_eV": -7.64, "lower_mark_eV": -11.2, "upper_mark_eV": -3.4}, "Ga 4p": {"electrons_per_atom": 2.2, "centre_eV": -4.12, "lower_mark_eV": -10.0, "upper_mark_eV": -1.6}, "Ge 4s": {"electrons_per_atom": 1.2, "centre_eV": -9.7, "lower_mark_eV": -11.5, "upper_mark_eV": -5.2}, "Ge 4p": {"electrons_per_atom": 2.9, "centre_eV": -3.83, "lower_mark_eV": -7.5, "upper_mark_eV": -1.7}}, "states_at_the_fermi_level_per_eV_per_atom": 0.13, "mean_states_per_eV_per_atom_in_ranges_from_the_fermi_level": {"−1.5 to 0 eV": 0.24, "−0.3 to 0 eV": 0.092, "0 to 0.3 eV": 0.18, "0 to 1.5 eV": 0.5}, "shares_at_the_fermi_level_percent": {"Y 4d": 43, "Ga 4p": 22, "Ge 4p": 14, "Ga 4s": 8, "Ge 4s": 7, "the rest": 7}, "states_at_the_fermi_level_per_eV_per_atom_of_its_element": {"Y 4d": 0.17, "Ga 4s": 0.03, "Ga 4p": 0.084, "Ge 4s": 0.026, "Ge 4p": 0.055}}, "structure": {"cell": {"a": 4.102, "c": 4.329}, "sites": [["Y", "1a", 0, 0, 0], ["Ga", "1b", "1/3", "2/3", 0.4035], ["Ge", "1c", "2/3", "1/3", 0.5804]], "relaxed_in": "r²SCAN", "starting_structure": "a calculated one from the Alexandria database"}, "ground_state": {"method": "r²SCAN", "program": "our DFT code", "energy_above_hull_meV_per_atom": 5, "magnetic_order": "none"}, "notes_on_the_results": {"notes": ["Within 1.5 eV of the Fermi level the density of states, per eV and atom and averaged over about 0.1 eV, is highest (0.76) at +1.05 eV. Within 1.5 eV of the Fermi level it is lowest (0.092) at −0.10 eV."]}, "run_times": {"this_property": ["Our DFT code, r²SCAN single point with density of states (3 atoms, 800 k-points, 5,415-point k-mesh for the density of states): 30 s on 4 vCPUs (AMD EPYC)."]}}